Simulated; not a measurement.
{"formula": "Mg2FePtO6", "space_group": "R3", "property": "lattice thermal conductivity", "of": {"temperature_K": 300}, "method": {"name": "the phonons' Boltzmann equation with three-phonon, four-phonon and isotope scattering but none by electrons or spins, and wave-like tunnelling between branches, on forces from r²SCAN+U", "program": "The DFT code, phono3py 4.13 and FourPhonon 1.3, with our own scripts for the force constants", "known_error": "In our test on six metals, against the lattice's part in published calculations that have the electrons' scattering, three came within 15% and three were about 2 to 4 times too high, and four carbides and nitrides that we checked for their high values were 4 to 9 times too high."}, "notes": ["The crystal is taken as perfectly ordered, and any mixing of its elements on one kind of site, as in a solid solution, would usually lower the conductivity, and greatly if their masses differ widely.", "The conductivity is a mean over directions, for the perfect lattice as it is at 0 K, whether or not that survives to this temperature.", "The force constants were fitted to the forces in 142 randomly displaced supercells, without the long-range forces of Born charges, which need a gap.", "The forces are those of the ferromagnetic state that was calculated, at 0 K. Heat that the spins carry is left out, and so is their scattering of phonons. That scattering would lower the lattice's part, above all where the spins are disordered.", "The strongest bonds set the cubic forces' share, which says little of a loosely held atom.", "The carriers' medians are weighted by the heat that each mode carries, and that of the free path needn't be the product of the other two. These medians follow whichever modes still carry the heat, so more scattering can raise them.", "Branches are counted from the lowest at each wavevector.", "The phonons' mesh has 1,089 wavevectors, and a listed mode's share of the heat is that of all its equivalent wavevectors together. The modes nearest Γ also stand for the longer waves that the mesh misses, so their shares, and those of the lowest frequencies, depend on the mesh.", "Tunnelling between branches is in the conductivity, and is left out of the shares of the heat and of the medians.", "An element's sites are numbered in the order in which the structure lists them.", "The heat capacity and the diffusivity too are the vibrations' alone.", "The supercells' electrons are smeared by 0.2 eV, which weakens any anomaly that comes from the Fermi surface.", "Wavevectors q are in the reciprocal axes of the conventional cell.", "The values leave out spin–orbit coupling.", "The remaining notes are on the crystal's structure and ground state.", "r²SCAN+U can choose the wrong magnetic order, or give one to a crystal that really has none."], "caution": "Some of these results are doubtful; see the notes after them.", "structure": {"cell": {"a": 5.125, "c": 13.794}, "sites": [["Mg", "3a", 0, 0, 0], ["Mg", "3a", 0, 0, 0.2838], ["Fe", "3a", 0, 0, 0.488], ["Pt", "3a", 0, 0, 0.7968], ["O", "9b", 0.0207, 0.6503, 0.0579], ["O", "9b", 0.0319, 0.3575, 0.5527]], "relaxed_in": "r²SCAN+U (U = 2.5 eV on Fe)", "starting_structure": "a calculated one, made by putting other elements into a structure from the Materials Project or the Crystallography Open Database and relaxing it with the learned potential PET-OMat"}, "values": {"conductivity_W_per_m_K": 9.2, "conductivity_by_axis_W_per_m_K": {"a": 9.5, "b": 9.5, "c": 8.5}, "isotopically_pure_conductivity_W_per_m_K": 9.2, "conductivity_in_100_nm_grains_W_per_m_K": 5.3, "conductivity_by_axis_within_one_100_nm_grain_W_per_m_K": {"a": 5.6, "b": 5.6, "c": 4.8}, "frequency_below_which_heat_is_carried_in_100_nm_grains_cm-1": {"50%": 90, "90%": 220}, "percent_of_heat_by_the_lowest_three_branches_in_100_nm_grains": 84, "lattice_thermal_diffusivity_mm2_per_s": 3.1, "isochoric_heat_capacity_MJ_per_m3_K": 3.0, "heat_carriers": {"median_free_path_nm": 62, "median_speed_km_per_s": 3.4, "median_lifetime_ps": 15, "percent_of_heat_capacity_that_carries_half_the_heat": 0.61}, "frequency_below_which_heat_is_carried_cm-1": {"50%": 70, "90%": 142}, "percent_of_heat_by_frequency_cm-1": {"0 to 25": 3, "25 to 50": 31, "50 to 75": 21, "75 to 100": 19, "100 to 125": 13, "125 to 150": 4, "150 to 175": 1, "175 to 200": 1, "200 to 225": 1, "225 to 250": 2, "over 250": 4}, "percent_of_heat_by_branch": {"1": 21, "2": 37, "3": 33, "4": 1, "5": 2, "6": 1, "7 to 30": 6}, "modes_that_carry_the_most_heat": [{"branch": 3, "at": "q = (1/11, 0, 0)", "equivalent_wavevectors": 6, "frequency_cm-1": 46, "speed_km_per_s": 6.6, "lifetime_ps": 51, "percent_of_heat": 8.9}, {"branch": 3, "at": "q = (0, 0, 1/3)", "equivalent_wavevectors": 2, "frequency_cm-1": 49, "speed_km_per_s": 5.9, "lifetime_ps": 67, "percent_of_heat": 4.3}, {"branch": 2, "at": "q = (1/11, 0, 1/3)", "equivalent_wavevectors": 6, "frequency_cm-1": 38, "speed_km_per_s": 3.5, "lifetime_ps": 86, "percent_of_heat": 4.2}, {"branch": 2, "at": "q = (1/11, 0, 0)", "equivalent_wavevectors": 6, "frequency_cm-1": 26, "speed_km_per_s": 3.7, "lifetime_ps": 67, "percent_of_heat": 3.7}, {"branch": 1, "at": "q = (0, 1/11, 1/3)", "equivalent_wavevectors": 6, "frequency_cm-1": 37, "speed_km_per_s": 3.5, "lifetime_ps": 64, "percent_of_heat": 3.2}, {"branch": 1, "at": "q = (1/11, 0, 0)", "equivalent_wavevectors": 6, "frequency_cm-1": 24, "speed_km_per_s": 3.5, "lifetime_ps": 52, "percent_of_heat": 2.5}, {"branch": 3, "at": "q = (1/11, 0, 1/3)", "equivalent_wavevectors": 6, "frequency_cm-1": 67, "speed_km_per_s": 5.9, "lifetime_ps": 16, "percent_of_heat": 2.2}, {"branch": 3, "at": "q = (1/11, 1/11, 0)", "equivalent_wavevectors": 6, "frequency_cm-1": 79, "speed_km_per_s": 6.2, "lifetime_ps": 18, "percent_of_heat": 2.2}], "heat_capacity_weighted_anharmonic_linewidth_percent_of_frequency": 1.6, "cubic_forces_at_classical_thermal_displacements_percent_of_harmonic": 15, "four_phonon_percent_of_heat_carrying_phonons_scattering": 4, "tunnelling_percent_of_conductivity": 3}, "ground_state": {"method": "r²SCAN+U", "program": "dft", "energy_above_hull_meV_per_atom": 59, "magnetic_order": "ferromagnetic"}, "notes_on_the_results": {"notes": ["Its phonons live so long that scattering by electrons, which is left out, may well dominate. So the conductivity may be several times too high, and fall too fast with temperature.", "In r²SCAN+U the crystal has no gap, or one of under 0.1 eV. Heat that electrons carry, which is most of a good metal's, is left out, and so is their scattering of phonons. In our test, InAs, InSb and black phosphorus, whose calculated gaps are under 0.1 eV, came within 13% of their measured conductivities. Cu, TiC and θ-TaN came within 15% of the lattice's part in published calculations that have that scattering, but W was 4 times as high. Al was about 2 to 3.5 times as high as published even without it. TiN, HfN, TaC and NbC, which were checked for their high values, were 4 to 9 times as high as published lattice parts.", "The conductivity would be 4% higher without four-phonon scattering, and unchanged in the relaxation-time approximation.", "Our own correction for the longest sound waves, which phono3py's mesh samples poorly, gives 14% of the conductivity.", "The grains' walls are taken to scatter every phonon. The conductivity in grains includes 0.25 W/(m K) of tunnelling, which was calculated again with the walls' scattering added to the modes' widths. The values by axis within one grain include tunnelling.", "By the fitted force constants, the lowest optical mode at Γ is 188 cm⁻¹, moving the atoms mostly along c, with 60% of its kinetic energy on Fe and 26% on Pt; and the lowest mode of the waves that double the cell, at q = (0, 0, 3/2), is 95 cm⁻¹, moving the atoms mostly perpendicular to c, with 60% of its kinetic energy on Pt, 19% on O (10% on O2) and 18% on Fe. A mode can be low because its atoms are heavy, so these shares needn't show which atom is held most loosely.", "A separate calculation of its harmonic spectrum, by frozen waves, found no imaginary mode at its own wavevectors.", "The remaining notes are on the crystal's structure and ground state.", "The Fe ions lie on a symmetry axis and, by a rough count from the net moment, may have their d level partly filled. Uniform strains that split it led to no clearly lower state, but no run started from a Jahn–Teller distortion that alternates from ion to ion. So r²SCAN+U could have missed a gap that needs such a distortion, or an order of the orbitals or charges.", "The crystal comes out as a metal with its U, which suits insulators: a U favours moments, and an order of charges or orbitals that would open a gap can be missed."]}, "run_times": {"this_property": ["Drawing of randomly displaced supercells: 2 s on 4 vCPUs (AMD EPYC).", "r²SCAN+U single point, 146 runs (spin-polarised): from 21 s (30 atoms, 50 k-points) to 1.8 min (50 atoms, 98 k-points) on 16 vCPUs (AMD EPYC), summing to 1.7 h.", "phono3py and FourPhonon, phonon Boltzmann transport with three-phonon scattering and randomly sampled four-phonon processes, after a fit of force constants to given forces (10 atoms, 1,089 three-phonon q-points): 4.8 min on 16 vCPUs (AMD EPYC).", "Together these used 28 vCPU-hours."]}}